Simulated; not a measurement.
{"film": "amorphous In–Ga–Zn oxide (In:Ga:Zn = 1:1:2)", "defect": "an oxygen vacancy", "series": "Oxygen vacancies in amorphous In–Ga–Zn oxide (In:Ga:Zn = 1:1:2), from site to site", "method": "Plane-wave PAW DFT in our DFT code, at the one k-point (¼, ¼, ¼) and at the film's own fixed lattice. r²SCAN found the structures, with the middle of a smooth cutoff at 330 eV in the searches and then at 540 eV. HSE06, DD-PBE0 and HISS are single points at those structures, at 510 eV. DD-PBE0 has 1/ε∞ = 0.28 of exact exchange, by the film's calculated ε∞, and HISS is a double range-separated hybrid. An even number of electrons was relaxed without spin, and then tested for a lower magnetic state in r²SCAN, but in the hybrids only at saddles with a narrow gap. \"HSE06, relaxed\" is no single point, but has each structure converged again in HSE06. At each charge DFT relaxed starting structures about the site, and for a full shell that stayed there a learned potential proposed more. The lowest form at the site was taken, which needn't be the lowest in the cell. Where hops were searched, it then settled, step by step, into any lower minimum that it reaches with its electrons kept, either over less than 0.2 eV or, if that minimum is no hop away, by a way no higher than its lowest hop. Values are for the settled form unless they say otherwise. A vacancy lies at that O site of the perfect film which is left over when all O are matched to those by the least movement, so it can move while trapped electrons stay on some of the same metals. An ionised one often settles at another site, and its main level then includes that move. Annealing, which wasn't done, would let an ionised one find lower sites and the glass close up further about it, and so raise its levels. A formation energy has the Fermi level at the conduction edge, counts O from ½O₂ and H from ½H₂ at rest, and has Kumagai and Oba's correction for a charge's images. A level (q/q′) is the Fermi level at which those charges tie. Levels are counted from the same method's conduction edge in the perfect cell, with its atoms at rest, so a negative one is in the gap and a positive one in the band. That edge is at Γ, from a 2×2×2 mesh. Electrons that spread over more than a quarter of the atoms are the band's, and give no value. Atoms' shares and charges, lengths and harmonic wavenumbers are r²SCAN's. A free energy adds the ideal gas and three modes for each atom that comes or goes, and no other change in the film's vibrations or edges. To see whether the glass itself had relaxed, each full shell's form was undone, with any missing O put back in the best of up to 25 holes. A form one hop away wasn't, and may include such a gain. It's the end of one of the lowest few hops, and others may end lower. In, Ga and Zn count as bonded to O within 2.65, 2.35 and 2.5 Å, and to H within 2.45, 2.2 and 2.25. A bond to O is broken or made if it passes that by 0.15 Å on both sides. Coordinates are in Å from the O, the vacant site, the H or the middle of two H.", "film's_making": "The film is modelled by 8 cubic, periodic and stoichiometric cells of 162 atoms, with no surface and no hydrogen of their own. A learned potential cooled each from a melt, at 30 K/ps from 1,900 to 700 K, at no pressure. Most compositions were cooled more slowly, but those like this one then tend to crystallise. r²SCAN relaxed the cells to zero pressure, though a cube keeps a shear stress of about 1 GPa, and aged them: it put a vacancy (neutral, and +2) or a proton at each O, or a hydride beside each metal atom, relaxed, undid that and relaxed again, and kept any form that was over 0.04 eV lower with no O–O or metal–metal bond. A wider search can still find lower ones. A sputtered or ALD film isn't made so, and its structure may differ.", "known_errors": "At 34 sites r²SCAN's search was repeated with twice the effort and another seed. Of their 60 forms, 49 kept their energy within 0.05 eV. Seven came out lower, by up to 0.4 eV (about 30% of r²SCAN's gap), and four higher, by up to 0.75. Forms in five compositions were relaxed again in cells eight times as large, in r²SCAN at the lower cutoff and with no new search. Some bare vacancies then gave their electrons to the band, and fell by 0.4 to 1.5 eV (30% of r²SCAN's gap or more), so the small cell can hold forms that a film wouldn't. They were all three neutral ones whose filled level lay within 0.3 eV of the conduction edge, three of 13 from there to 0.7, and seven of nine at +1 within 0.6, but none of 13 deeper forms. With electrons kept at the defect, 39 levels moved by 0.05 eV (root mean square; 4% of that gap), and 81 formation energies by 0.06, but 20 others, in which more than five atoms move over 0.5 Å, by 0.18 (15%). At the same structures, 16 r²SCAN levels differed in VASP by 0.04 eV, and 40 formation energies by 0.07 (root mean squares; 3 and 5% of the gap). From each method's conduction edge, 29 levels lay on average 0.57 eV higher in r²SCAN than in the RPA with G₀W₀'s edge, and 0.40 higher in HSE06 (19 and 14% of G₀W₀'s gap). DD-PBE0's and HISS's differed from the RPA's by 2 and 5% of it (root mean squares), though their gaps are 17% wider. Where the ionised vacancy barely stays at its site, how far it settles depends on the search. ", "lab_check": "We found no measured thermodynamic level or formation energy of this defect in an amorphous film, so those and their trends with composition are unchecked. In crystalline ZnO, each method makes the vacancy deep, with no stable +1 charge, as is observed. Its filled level's depth there was 32% (1.0 eV) less than its absorption peak's energy in HSE06, which misses our bar of 0.8 eV, and 9 to 11% less in DD-PBE0 and HISS. With no bar set, 53 neutral vacancies' filled levels in amorphous InGaZnO₄ were compared with the mean optical depths of states in two sorts of transistor, which were put down to vacancies only by comparison with DFT. On average HSE06's were 17 and 31% too shallow, DD-PBE0's 36 and 13% too deep, and HISS's within 15%. HSE06's gap of amorphous InGaZnO₄ is 21% under measured ones, and DD-PBE0's and HISS's are 8 to 9% over.", "cell": {"atoms": "In18 Ga18 Zn36 O90", "side_Å": 12.83, "film's_density_g/cm³": 5.67}, "site": "cell 5, site 79 (In2GaZn), an O that was chosen at random, apart from its cell's others", "that_O_in_the_perfect_film": {"its_metals_(and_how_many_O_each_has)": "Ga at 1.88 Å (4 O), Zn at 2.06 Å (4 O), In at 2.15 Å (6 O), In at 2.44 Å (6 O)", "Bader_charge_e": -1.31, "electron's_potential_energy_over_the_mean_at_O_eV": -0.23, "atoms_within_3.5_Å_xyz": "O 0.00 0.00 0.00; Ga 0.92 1.45 -0.77; Zn -1.13 1.48 0.88; In 0.69 -1.39 1.49; In -0.29 -1.93 -1.46; O 0.01 2.83 0.13; O -2.78 0.82 0.11; O -1.75 -1.30 1.93; O 1.89 -1.48 -1.64; Ga -2.86 -1.03 0.42; O 2.70 1.46 -0.25; O 0.57 -3.10 0.16; O 0.62 1.82 -2.51; O 2.70 -1.02 1.37; O 0.35 0.02 3.25; O -2.34 -2.18 -0.90; O -0.83 -1.04 -3.21"}, "cell's_gap_eV": {"r²SCAN": 1.43, "HSE06": 2.56, "DD-PBE0": 3.55, "HISS": 3.47, "HSE06, relaxed": 2.6}, "calculated_static_permittivity_in_the_correction": 11.5, "charges": [{"charge": "+2", "starting_structures": "29, of which 4 went to another place or bonding", "film's_change": {"furthest_move": "Ga by 0.90 Å", "move_over_0.5_Å": "1 Ga, 2 Zn and 2 O", "bonds_broken": "2 Zn–O", "bonds_made": "1 Ga–O and 2 Zn–O"}, "atoms_within_3.5_Å_xyz": "In 0.66 -1.52 1.55; Zn -1.41 1.81 0.86; O -2.33 0.68 -0.31; O -1.60 -1.23 1.79; Ga 1.15 2.31 -0.98; In -0.39 -2.19 -1.65; O 1.70 -1.47 -1.61; O -0.06 2.94 0.26; Ga -2.80 -1.02 0.32; O 2.63 1.53 -0.16; O 2.61 -0.99 1.23; O 0.48 -3.12 0.15; O 0.30 1.91 -2.52; O 0.34 0.02 3.21; Zn 3.25 -0.34 -0.83; O -2.35 -2.28 -0.94", "formation_energy_eV": {"r²SCAN": 4.03, "HSE06": 4.28, "DD-PBE0": 5.17, "HISS": 5.37, "HSE06, relaxed": 4.32}, "of_which_the_images'_correction_in_r²SCAN_eV": 0.44, "a_lower_form_one_hop_away": {"hop": "the vacancy moves", "barrier_in_r²SCAN_eV": 0.88, "formation_energy_eV": {"r²SCAN": 3.33, "HSE06": 3.58, "DD-PBE0": 4.46, "HISS": 4.62, "HSE06, relaxed": 3.56}}}, {"charge": "+1", "starting_structures": "5, of which 2 gave electrons to the conduction band", "trapped_electrons": {"of_the_highest_filled_level": "Ga with 3 O has 23% (and gains 0.42 e), In with 5 O has 11% (and gains 0.22 e)", "closest_of_those_metals": "Ga–In at 3.62 Å, against 3.64 in the perfect film"}, "film's_change": {"furthest_move": "Zn by 0.87 Å", "move_over_0.5_Å": "1 Zn and 1 O", "bonds_broken": "1 Zn–O", "bonds_made": "1 Zn–O"}, "trapped_electrons'_Kohn–Sham_level_eV": {"r²SCAN": -0.76, "HSE06": -1.32, "DD-PBE0": -2.19, "HISS": -1.85, "HSE06, relaxed": -1.31}, "formation_energy_eV": {"r²SCAN": 4.54, "HSE06": 4.64, "DD-PBE0": 5.15, "HISS": 5.51, "HSE06, relaxed": 4.67}, "of_which_the_images'_correction_in_r²SCAN_eV": 0.13}, {"charge": "0", "starting_structures": "39", "trapped_electrons": {"of_the_highest_filled_level": "Ga with 3 O has 20% (and gains 0.73 e), In with 5 O has 11% (and gains 0.35 e), Zn with 3 O has 6% (and gains 0.13 e)", "closest_of_those_metals": "Ga–Zn at 2.56 Å, against 2.63 in the perfect film"}, "film's_change": {"furthest_move": "Zn by 0.89 Å", "move_over_0.5_Å": "2 Zn and 2 O", "bonds_broken": "2 Zn–O", "bonds_made": "2 Zn–O"}, "atoms_within_3.5_Å_xyz": "Ga 0.81 1.25 -0.54; In 0.63 -1.20 1.37; Zn -1.23 1.65 0.97; O -2.41 0.75 -0.23; In -0.33 -2.12 -1.59; O -1.71 -1.20 1.88; O 1.83 -1.46 -1.64; O 0.48 1.78 -2.27; O 0.11 2.94 0.35; Ga -2.82 -0.97 0.36; O 2.67 1.47 -0.22; O 0.55 -3.05 0.13; O 2.70 -0.99 1.33; O 0.29 0.13 3.28; O -2.32 -2.22 -0.91", "trapped_electrons'_Kohn–Sham_level_eV": {"r²SCAN": -0.79, "HSE06": -1.42, "DD-PBE0": -2.3, "HISS": -1.95, "HSE06, relaxed": -1.47}, "formation_energy_eV": {"r²SCAN": 4.09, "HSE06": 3.93, "DD-PBE0": 4.01, "HISS": 4.45, "HSE06, relaxed": 3.93}, "a_lower_form_one_hop_away": {"hop": "the vacancy moves", "barrier_in_r²SCAN_eV": 1.09, "formation_energy_eV": {"r²SCAN": 3.34, "HSE06": 3.13, "DD-PBE0": 3.18, "HISS": 3.48, "HSE06, relaxed": 3.12}}}], "level_(+2/0)_from_the_conduction_edge_eV": {"r²SCAN": 0.03, "HSE06": -0.18, "DD-PBE0": -0.58, "HISS": -0.46, "HSE06, relaxed": -0.2}, "that_level_with_the_lower_forms_one_hop_away_eV": {"r²SCAN": 0.0, "HSE06": -0.23, "DD-PBE0": -0.64, "HISS": -0.57, "HSE06, relaxed": -0.22}, "stable_charge_at_the_conduction_edge,_before_any_hop": {"r²SCAN": "+2", "HSE06": "0", "DD-PBE0": "0", "HISS": "0", "HSE06, relaxed": "0"}, "those_methods_agree_on_it": false, "levels_with_every_charge_at_the_chosen_site_eV": {"(+2/+1)": {"r²SCAN": 0.51, "HSE06": 0.36, "DD-PBE0": -0.02, "HISS": 0.14, "HSE06, relaxed": 0.34}, "(+1/0)": {"r²SCAN": -0.45, "HSE06": -0.71, "DD-PBE0": -1.14, "HISS": -1.06, "HSE06, relaxed": -0.74}}, "correlation_energy_U_there,_the_second_electron's_level_less_the_first's_eV": {"r²SCAN": -0.96, "HSE06": -1.08, "DD-PBE0": -1.11, "HISS": -1.2, "HSE06, relaxed": -1.08}, "notes": ["At charge 0, the film doesn't go back once the defect is undone, but in r²SCAN stays 0.05 eV over where it began."], "note_on_the_runs": "A run of rough relaxations has up to four, with the time of all and the steps of the longest.", "run_times": ["rough r²SCAN relaxations of a search, in our DFT code, 37 runs (161 to 162 atoms): 47 to 671 s each on 8 vCPUs (AMD EPYC).", "relaxations with a learned potential, and not DFT, 2 runs (161 atoms): 5 to 6 s each on one shared H100.", "r²SCAN relaxation and single point, in our DFT code, 5 runs (161 to 162 atoms): 177 to 331 s each on 8 vCPUs (AMD EPYC, Intel Xeon).", "single points in HSE06, DD-PBE0, HISS, with the search for lower states, in our DFT code, 4 runs (161 to 162 atoms): 36 to 94 s each on one H200.", "HSE06 relaxation and single point, in our DFT code, 4 runs (161 to 162 atoms): 22 to 60 s each on one H200.", "rough r²SCAN relaxations of a search, in our DFT code, 2 runs (161 atoms): 189 to 195 s each on 4 vCPUs (AMD EPYC).", "the molecule O₂ in each method, in our DFT code (2 atoms): 54 s on one H200.", "r²SCAN force constants by finite differences, in our DFT code (162 atoms): 201 s on 8 vCPUs (AMD EPYC).", "single points in r²SCAN, HSE06, DD-PBE0, HISS, with the search for lower states, in our DFT code (162 atoms): 134 s on one H200.", "single points in HSE06, with the search for lower states, in our DFT code (162 atoms): 33 s on one H200."]}